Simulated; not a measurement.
{"formula": "Yb2Te4O11", "space_group": "C2/c", "property": "band gap", "method": {"name": "HSE06, without phonons or spin–orbit coupling", "program": "dft", "known_error": "We have no test on such magnets, and in our tests on 44 magnetic insulators of 3d metals HSE06 missed the measured gap by 0.7 eV on average."}, "notes": ["The least direct gap is taken within one spin.", "Spin–orbit coupling, which is left out, splits a partly filled f shell, and may change this gap markedly.", "Coordinates of k are in the reciprocal axes of the conventional cell.", "The remaining notes are on the crystal's structure and ground state.", "r²SCAN binds trivalent Yb too weakly, by about 0.6 eV for each Yb atom beyond its usual error, and divalent YbCl₂ by 0.4, in our tests against measurement. It also puts Yb's filled 4f levels too high, which narrows the gap of a compound of divalent Yb or closes it.", "r²SCAN can choose the wrong magnetic order, or give one to a crystal that really has none."], "caution": "The crystal's structure or ground state is in some doubt; see the notes after the results.", "structure": {"cell": {"a": 12.311, "b": 5.088, "c": 16.045, "beta": 105.78}, "sites": [["Yb", "8f", 0.1193, 0.2483, 0.0364], ["Te", "8f", 0.1213, 0.2191, 0.6977], ["Te", "8f", 0.1285, 0.2202, 0.3753], ["O", "4e", 0, 0.6491, 0.25], ["O", "8f", 0.0226, 0.0781, 0.5944], ["O", "8f", 0.0695, 0.3958, 0.4556], ["O", "8f", 0.1478, 0.4434, 0.1661], ["O", "8f", 0.2086, 0.0447, 0.9485], ["O", "8f", 0.2455, 0.0614, 0.6255]], "relaxed_in": "r²SCAN", "starting_structure": "a measured one from the Crystallography Open Database"}, "values": {"band_gap_eV": 3.87, "gap_type": "between opposite spins", "valence_top_at": "Γ", "conduction_bottom_at": "zone-boundary point k = (0.5, 0.5, −0.5)", "least_direct_gap_eV": 3.89, "least_direct_gap_at": "Γ", "band_gap_with_spin_orbit_eV": null}, "ground_state": {"method": "r²SCAN", "program": "dft", "energy_above_hull_meV_per_atom": 0, "band_gap_eV": 0.59, "band_gap_with_spin_orbit_eV": 0.61, "magnetic_order": "ferromagnetic", "kind_of_order_is_decided_in_this_method": false}, "notes_on_the_results": {"notes": ["The valence top is in the majority spin, and the conduction bottom in the other.", "HSE06 with spin–orbit coupling isn't set up here for magnets. The change that the coupling makes in r²SCAN would leave a gap of 3.89 eV, but what it does to this partly filled shell there needn't hold in HSE06.", "The remaining notes are on the crystal's structure and ground state.", "The magnetic order is undecided, since the lowest states are too close to rank with confidence.", "The ground state's band edges weren't searched for again with spin–orbit coupling, so its gap with that may be too wide."]}, "run_times": {"this_property": ["HSE06 single point with band energies (34 atoms, 15 k-points, bands at 7 k-points, spin-polarised): 24 min on 32 vCPUs (Intel Xeon)."]}}